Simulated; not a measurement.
{"formula": "Sc2RhAl8", "space_group": "P4/mmm", "property": "plasma frequency and Fermi velocity", "method": {"name": "r²SCAN", "program": "The DFT code and BoltzTraP2 26.3.1", "known_error": "In our tests on 28 metals, its plasma frequencies missed the measured ones by 13% in the median and were mostly too high, most of all in the magnets Fe and FeSn, at 1.7 and 2.6 times the measured."}, "notes": ["BoltzTraP2 interpolated the bands from 126 irreducible k-points. The sums over the Fermi surface are at 300 K, without spin–orbit coupling. The plasma frequency is Drude's, unscreened. All electrons are taken to have one mean free path λ, which isn't calculated. Correlations that make electrons heavier are left out."], "values": {"plasma_frequency_eV": 4.61, "rms_fermi_velocity_1e5_m_per_s": 7.04, "resistivity_times_mean_free_path_1e-16_ohm_m2": 17.2, "lowest_plasma_frequency_eV": 3.47, "highest_plasma_frequency_eV": 5.08, "resistivity_times_mean_free_path_along_best_axis_1e-16_ohm_m2": 14.7, "resistivity_times_mean_free_path_along_worst_axis_1e-16_ohm_m2": 26.3}, "structure": {"cell": {"a": 4.152, "c": 10.824}, "sites": [["Sc", "2g", 0, 0, 0.3127], ["Rh", "1a", 0, 0, 0], ["Al", "2e", 0, 0.5, 0.5], ["Al", "2h", 0.5, 0.5, 0.3091], ["Al", "4i", 0, 0.5, 0.1271]], "relaxed_in": "r²SCAN", "starting_structure": "a calculated one from the Alexandria database"}, "ground_state": {"method": "r²SCAN", "program": "dft", "energy_above_hull_meV_per_atom": 1, "magnetic_order": "none"}, "notes_on_the_results": {"notes": ["The plasma frequency is 5.08 eV in the ab plane and 3.47 along c, with a root mean square of 4.61. On their own k-mesh, these sums have 0.28 states per eV and atom at the Fermi level.", "The resistivity times λ is 14.7 × 10⁻¹⁶ Ω m² in the ab plane and 26.3 along c, with a harmonic mean of 17.2."]}, "run_times": {"this_property": ["r²SCAN single point with band energies (11 atoms, 256 k-points, bands at 50 k-points): 15 s on 4 vCPUs (AMD EPYC).", "r²SCAN single point with band energies, 2 runs (11 atoms, 256 k-points): 9 s (bands at 126 k-points) and 16 s (bands at 320 k-points) on 16 vCPUs (AMD EPYC).", "BoltzTraP2, band interpolation and Boltzmann transport, 2 runs (11 atoms, 6 bands): 8 s (50 irreducible k-points) and 8 s (126 irreducible k-points) on 4 vCPUs (AMD EPYC).", "Together these used 8.7 vCPU-minutes."]}}